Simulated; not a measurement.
{"formula": "K2UO4", "space_group": "I4/mmm", "property": "point defect", "of": {"defect": "Sm on U's site"}, "method": {"name": "DD-RSH-CAM supercell at one k-point, with the atoms held where r²SCAN left them after a search in PBEsol, and corrected for its size, with the 4f electrons of Sm held in the core, as many as Sm³⁺ has", "program": "VASP 6.6.1, with our DFT code for the band gap and the permittivities, and pydefect 0.10.1 for the correction", "known_error": "This sort of defect wasn't checked systematically, but donors' levels deeper than 0.1 eV were 0.4 eV from measured ones on average, and anion vacancies' 0.2 eV; any level at which the 4f shell of Sm gains or loses an electron is missing, and so is any charge that needs one."}, "notes": ["Charges from +1 to −3 were calculated, in a supercell of 49 atoms whose images lie 9.5 Å apart. There, at one mean-value k-point, away from Γ, VASP relaxed 18 defect structures with PBEsol, and then, with r²SCAN, the best at each charge that the defect held. A relaxation stops, often at its first step in the second functional, once it is predicted to gain under 4 meV more in the first or 8 meV in the second, and that gain is counted. One that runs out of steps may have up to 50 meV left. The size correction (after Kumagai and Oba) uses a static permittivity of 6.1 to 14.8 by axis.", "This Sm has no valence electron left to give once the defect's charge is −3, so at −1 the further holes are on the host's atoms. Only the nearest neighbours are listed, so longer bonds may be left out.", "The remaining notes are on the crystal's structure and ground state.", "Where empty 5f levels set the gap, that in r²SCAN can be far narrower than a hybrid functional's, and we haven't tested it against measurement.", "With spin–orbit coupling a gap in r²SCAN is usually too narrow, so it needn't be nearer the real one than the gap without."], "caution": "Some of these results are doubtful; see the notes after them.", "values": {"host_band_gap_eV": 6.22, "stable_charges": [0, -1, -2, -3], "transition_levels": [{"charges": "0/-1", "above_valence_band_eV": 2.8, "below_conduction_band_eV": 3.41}, {"charges": "-1/-2", "above_valence_band_eV": 3.35, "below_conduction_band_eV": 2.86}, {"charges": "-2/-3", "above_valence_band_eV": 4.46, "below_conduction_band_eV": 1.76}]}, "structure": {"cell": {"a": 4.34, "c": 13.2}, "sites": [["K", "4e", 0, 0, 0.3491], ["U", "2a", 0, 0, 0], ["O", "4c", 0, 0.5, 0], ["O", "4e", 0, 0, 0.146]], "relaxed_in": "r²SCAN", "starting_structure": "a measured one from the Crystallography Open Database"}, "ground_state": {"method": "r²SCAN", "program": "our DFT code", "energy_above_hull_meV_per_atom": 0, "magnetic_order": "none"}, "notes_on_the_results": {"notes": ["VASP then ran DD-RSH-CAM on five of the defect's structures and on the perfect cell, with the atoms held. Those are the states that were stable in r²SCAN or might become so, and the hybrid hasn't tested any other charge. The valence-band top is the perfect cell's highest level, moved by r²SCAN's step from its k-point to the true top, and the gap of 6.2 eV is DD-RSH-CAM's by our DFT code. These values leave out spin–orbit coupling, which narrows the ground state's gap by 0.57 eV. DD-RSH-CAM's share of exact exchange falls from 100% at short range to 28% at long range, which is the inverse of the crystal's electronic permittivity, and is half way between at 0.4 Å. Where a band edge is made of f levels, DD-RSH-CAM's gap can be far too wide. In our tests of CeO₂ and ThO₂, whose f shells are empty, it is 5.0 and 7.3 eV, where HSE06 gives 3.6 and 6.1.", "As the Fermi level rises through the gap, the defect's charge goes from 0 to −1, then −2, then −3. (0/−1) lies 2.80 eV above the valence-band top and 3.41 eV below the conduction-band bottom. (−1/−2) lies 3.35 eV above the valence-band top and 2.86 eV below the conduction-band bottom. (−2/−3) lies 4.46 eV above the valence-band top and 1.76 eV below the conduction-band bottom. No positive state was found to be stable in the gap.", "Counting from the valence-band top, the study from r²SCAN's energies, in HSE06's gap of 3.9 eV, has (0/−1) at 1.27 eV; (−1/−2) at 1.54 eV; (−2/−3) at 3.23 eV. That puts (0/−1) 2.64 eV, (−1/−2) 2.38 eV and (−2/−3) 0.68 eV below HSE06's conduction-band bottom.", "At a charge of −3, it has 6 O at 2.24 to 2.33 Å, where U had 6 O at 1.93 to 2.17 Å. At a charge of −2, with one unpaired electron and 89% of the atoms' spin on two O, it has 6 O at 2.16 to 2.32 Å, where U had 6 O at 1.93 to 2.17 Å. At a charge of −1, it has 6 O at 2.10 to 2.44 Å, where U had 6 O at 1.93 to 2.17 Å, and one O atom has moved 1.4 Å off its site, and two O have formed a bond of 1.49 Å. At a charge of 0, with one unpaired electron and 88% of the atoms' spin on one O, it has 6 O at 2.10 to 2.39 Å, where U had 6 O at 1.93 to 2.17 Å, and one O atom has moved 1.3 Å off its site, and two O have formed a bond of 1.45 Å.", "At a charge of 0, DD-RSH-CAM leaves a force of 2.9 eV/Å, net of any in the perfect cell, on an atom, so that state might gain up to some tenths of an eV by relaxing.", "The 4f electrons of Sm are held in the core, so any band edge, level or trapping that they would bring is left out. Much of the conduction-band bottom lies on U, whose 5f levels r²SCAN misplaces, so the defect's levels are less sure than usual.", "In the study in r²SCAN, the last electron at a charge of −3 is bound hardly more deeply, if at all, than one that traps itself in the perfect crystal, which gains 0.76 eV with its self-interaction avoided. So it may belong or pass to the host, and that charge may not be stable."]}, "run_times": {"this_property": ["Our DFT code, r²SCAN DFPT permittivity and Born charges with their ground state (7 atoms, 147 k-points, 256-point k-mesh for the field's response in a reduced basis, 576-point k-mesh for the sum of the electric susceptibility): 3.3 min on 4 vCPUs (AMD EPYC).", "Our DFT code, RPA@r²SCAN dielectric matrix at one q-point with its ground state (7 atoms, 9 k-points, 1,116 empty bands, 150 eV screening cutoff): 9 s on 16 vCPUs (AMD EPYC).", "Our DFT code, DD-RSH-CAM single point (7 atoms, 72 k-points): 16 s on 16 vCPUs (AMD EPYC).", "Our DFT code, r²SCAN single point (7 atoms, 72 k-points): 5 s on 4 vCPUs (AMD EPYC).", "Our DFT code, HSE06 single point (7 atoms, 72 k-points): 16 s on 16 vCPUs (AMD EPYC).", "Our DFT code, r²SCAN single point with band energies (7 atoms, 147 k-points, bands at 4 k-points): 8 s on 4 vCPUs (AMD EPYC).", "Our DFT code, r²SCAN DFPT Γ-point phonons, permittivity and Born charges with their ground state (7 atoms, 147 k-points, 256-point k-mesh for the field's response in a reduced basis, 576-point k-mesh for the sum of the electric susceptibility): 1.9 min on 16 vCPUs (AMD EPYC).", "pydefect, finite-size charge corrections, 24 runs: 2 to 3 s each on 4 vCPUs (AMD EPYC), summing to 53 s.", "Its runs, timed or not, include those on the perfect crystal, and the semilocal search for the defect's structures."]}}